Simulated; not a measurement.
{"formula": "LaGdZn6Si3", "space_group": "P-6", "property": "relaxed structure and formation energy", "method": {"name": "r²SCAN", "program": "dft", "known_error": "On alloys and other crystals with few anions or none in our tests, it missed measured formation enthalpies by 0.05 eV per atom and volumes by 1.5% on average. Its competing phases and elements may have used any of our builds. Put on one zero, their energies agreed within 0.13 meV per atom in nine of ten, but about one magnetic run in fifty ended in another state."}, "notes": ["A learned potential took the relaxation's first steps, and DFT finished it. No distortion of lower symmetry was looked for, except any that an order of spins or orbitals brings, so the crystal may be unstable against one.", "The hull is built from a list of measured and predicted phases of these elements, in the same method. Most of those were relaxed by a learned potential and then loosely by DFT, which in a few left the potential's cell as it was.", "The states at the Fermi level are averaged over about 0.1 eV.", "A label such as Zn1 counts that element's sites, in the structure's order.", "Our list of phases has no other structure of this formula, so none was compared.", "r²SCAN can choose the wrong magnetic order in a metal."], "structure": {"cell": {"a": 7.496, "c": 4.059}, "sites": [["La", "1a", 0, 0, 0], ["Gd", "1c", "1/3", "2/3", 0], ["Zn", "3j", 0.4841, 0.1348, 0], ["Zn", "3k", 0.3685, 0.3307, 0.5], ["Si", "3k", 0.0435, 0.3395, 0.5]], "relaxed_in": "r²SCAN", "before_relaxation": {"source": "a calculated one from the Open Quantum Materials Database", "space_group": "P-6", "cell": {"a": 7.544, "c": 4.066}, "sites": [["La", "1a", 0, 0, 0], ["Gd", "1c", "1/3", "2/3", 0], ["Zn", "3j", 0.4814, 0.1349, 0], ["Zn", "3k", 0.3694, 0.3298, 0.5], ["Si", "3k", 0.0466, 0.3396, 0.5]]}}, "values": {"formation_energy_eV_per_atom": -0.447, "energy_above_hull_meV_per_atom": 3, "cohesive_energy_eV_per_atom": 3.25, "band_gap_eV": 0.0, "states_at_fermi_level_per_eV_per_atom": 0.12, "unenhanced_sommerfeld_coefficient_mJ_per_K2_per_mol_of_atoms": 0.29, "density_g_per_cm3": 6.5, "volume_Å3_per_atom": 17.96, "magnetic_order": "antiferromagnetic", "kind_of_order_is_decided_in_this_method": true, "net_moment_μB_per_formula_unit": 0.0, "dimensions_of_bonding": 3, "is_polar": false, "nearest_neighbours_Å": {"Zn–Si": 2.45, "Gd–Si": 3.09, "La–Si": 3.14}, "neighbours": {"La": "6 Si at 3.14 Å and 9 Zn (3 at 3.24 and 6 at 3.32 Å)", "Gd": "6 Si at 3.09 Å and 9 Zn (3 at 3.10 and 6 at 3.35 Å)", "Zn1": "2 Si at 2.45 Å, 6 Zn (2 at 2.48, 2 at 2.75 and 2 at 2.88 Å), 1 Gd at 3.10 Å and 1 La at 3.24 Å", "Zn2": "3 Si (1 at 2.47, 1 at 2.55 and 1 at 2.58 Å), 4 Zn (2 at 2.75 and 2 at 2.88 Å), 2 La at 3.32 Å and 2 Gd at 3.35 Å", "Si": "5 Zn at 2.45 to 2.58 Å, 2 Gd at 3.09 Å and 2 La at 3.14 Å"}, "lowest_mixture_of_other_formulas": [{"formula": "La2Zn6Si3", "space_group": "P-62m", "share_of_atoms": 0.375, "formation_energy_eV_per_atom": -0.476, "structure_is_by_analogy": true}, {"formula": "LaZn13", "space_group": "Fm-3c", "share_of_atoms": 0.318, "formation_energy_eV_per_atom": -0.249, "structure_is_from": "the Materials Project"}, {"formula": "Gd2ZnSi3", "space_group": "Imm2", "share_of_atoms": 0.273, "formation_energy_eV_per_atom": -0.704, "structure_is_by_analogy": true}, {"formula": "Si", "share_of_atoms": 0.034}], "energy_above_that_mixture_meV_per_atom": 3}, "notes_on_the_results": {"notes": ["The formation energy is relative to double hcp La, ferromagnetic hcp Gd, hcp Zn and diamond Si."]}, "run_times": {"relaxation_and_ground_state": ["The learned potential PET-OMat, first guess at the structure, which DFT may not use (11 atoms): 10 s on 4 vCPUs (Intel Xeon).", "r²SCAN single point, 3 runs (11 atoms, spin-polarised): from 20 s (225 k-points, light settings) to 24 s (54 k-points) on 4 vCPUs (Intel Xeon), summing to 66 s.", "r²SCAN single point, 7 runs (spin-polarised): from 10 s (22 atoms, 5×5×5 k-mesh, light settings) to 86 s (22 atoms, 162 k-points, light settings) on 16 vCPUs (Intel Xeon), summing to 3.4 min.", "r²SCAN relaxation (11 atoms, 225 k-points, spin-polarised, 5 steps): 24 s on 16 vCPUs (Intel Xeon).", "r²SCAN single point with band energies (22 atoms, 294 k-points, bands at 86 k-points, spin-polarised): 1.7 min on 16 vCPUs (Intel Xeon).", "Together these used 92 vCPU-minutes."]}}